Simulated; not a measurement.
{"formula": "Y2Rh3IrP4", "space_group": "P-4m2", "property": "orbital make-up of the electronic states", "method": {"name": "r²SCAN, with Löwdin's projections of the states", "program": "our DFT code", "known_error": "In our tests on 61 crystals, our DFT code and VASP agreed within 0.05 eV on a centre and 1 point on a share nine times in ten, but another choice of orbitals often changes a share by 10 to 60% of itself, and typically moves a centre by 0.1 eV, or by 0.3 for an early metal's d and 0.7 for a metal's p."}, "notes": ["Our DFT code projects the states on free atoms' orbitals, made orthogonal by Löwdin's method, and our own script averages over energy, so counts and shares are approximate.", "A shell's centre is the mean energy of the middle 80% of its filled states, over all its element's atoms, and its marks are the means around their 10% and 90% points. Its count includes its share of the bonds, so a formally empty shell has one too.", "Energies are from the Fermi level, and states are counted down to −12 eV, or −17 for Y 4d and P 3p. A shell may have gaps between its marks, so its centre is a mean and needn't be a level. Weight in a distant band can pull a mark far out, and the centre too.", "Densities of states are of both spins, and are converged to about 5%, except beside narrow peaks and in dips. Those at the Fermi level are averaged over about 0.1 eV, so beside a steep edge they take in its tail.", "The rest of the states lies in shells that aren't named, such as most elements' outer s, or in no orbital, as between the atoms. Most metals' empty p shells aren't projected on, so their neighbours' counts and shares take in part of that weight.", "The d shell of Y is wide enough to take in part of the neighbours' states, so its weight in the filled states and at the Fermi level can be too high.", "These states are calculated without spin–orbit coupling, which would split Ir 5d."], "structure": {"cell": {"a": 4.091, "c": 9.488}, "sites": [["Y", "2g", 0, 0.5, 0.2585], ["Rh", "1a", 0, 0, 0], ["Rh", "2g", 0, 0.5, 0.6142], ["Ir", "1b", 0.5, 0.5, 0], ["P", "1c", 0.5, 0.5, 0.5], ["P", "1d", 0, 0, 0.5], ["P", "2g", 0, 0.5, 0.8594]], "relaxed_in": "r²SCAN", "starting_structure": "a calculated one from the Alexandria database"}, "values": {"filled_shells": {"Y 4d": {"electrons_per_atom": 2.2, "centre_eV": -3.12, "lower_mark_eV": null, "upper_mark_eV": -0.5}, "Rh 4d": {"electrons_per_atom": 8.2, "centre_eV": -3.78, "lower_mark_eV": -6.5, "upper_mark_eV": -1.6}, "Ir 5d": {"electrons_per_atom": 7.8, "centre_eV": -3.7, "lower_mark_eV": -6.2, "upper_mark_eV": -1.5}, "P 3p": {"electrons_per_atom": 3.5, "centre_eV": -5.13, "lower_mark_eV": -7.3, "upper_mark_eV": -1.3}}, "states_at_the_fermi_level_per_eV_per_atom": 0.38, "mean_states_per_eV_per_atom_in_ranges_from_the_fermi_level": {"−1.5 to 0 eV": 0.43, "−0.3 to 0 eV": 0.4, "0 to 0.3 eV": 0.41, "0 to 1.5 eV": 0.37}, "shares_at_the_fermi_level_percent": {"Rh 4d": 29, "P 3p": 23, "Y 4d": 21, "Ir 5d": 16, "the rest": 11}, "states_at_the_fermi_level_per_eV_per_atom_of_its_element": {"Y 4d": 0.4, "Rh 4d": 0.37, "Ir 5d": 0.62, "P 3p": 0.22}}, "ground_state": {"method": "r²SCAN", "program": "our DFT code", "energy_above_hull_meV_per_atom": 74, "magnetic_order": "none"}, "notes_on_the_results": {"notes": ["Part of Y 4d lies far down, among the s bands, which pull its lower mark down to −9.5 eV, so that isn't given as a value.", "Within 1.5 eV of the Fermi level the density of states, per eV and atom and averaged over about 0.1 eV, is highest (0.62) at the lower end of that range. Within 1.5 eV of the Fermi level it is lowest (0.29) at +0.95 eV."]}, "run_times": {"this_property": ["Our DFT code, r²SCAN single point with density of states (10 atoms, 324 k-points, 1,792-point k-mesh for the density of states): 22 s on 16 vCPUs (AMD EPYC)."]}}